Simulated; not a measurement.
{"formula": "Sr5SeS4", "space_group": "C2/m", "property": "Seebeck coefficient against doping and temperature", "of": {"carriers": "electrons"}, "method": {"name": "Boltzmann equation at a constant relaxation time, on r²SCAN's bands with spin–orbit coupling and without rVV10", "program": "The DFT code and BoltzTraP2 26.3.1", "known_error": "In our only tests with gaps over 1 eV in r²SCAN, on three oxides and TiCoSb, whose gaps reach 2.2 eV, it fell short of all 14 measured coefficients, typically by a third. Our checks add no k-points between the lines that a note describes, so a value can occasionally be off by several times what they show, above all where many bands cross near an edge, as in a supercell."}, "notes": ["Each mass is that of one parabolic band with as many electrons and the same conductivity or Seebeck coefficient.", "The values without an axis are for grains of all orientations side by side. In so low a symmetry the axes are the conductivity's principal ones, which are found anew at each doping and temperature.", "While one sign of carrier conducts, the coefficient depends on how the relaxation time changes with energy, and not on its length. The second set of values has scattering in proportion to the density of states, which in doped crystals missed measurements by more, nearly always falling short, and sometimes had the wrong sign.", "The highest power factor is sought among the dopings of 10¹⁷ to 10²¹ per cm³ that give the coefficient the carriers' own sign, and leave the Fermi level within 0.5 eV of the gap.", "Doping only moves the Fermi level in the static crystal's bands, which is crude at 10²¹ per cm³. Phonon drag and polarons are left out, and whether the crystal can be so doped or so heated isn't calculated.", "The remaining notes are on the crystal's structure and ground state.", "The gap in r²SCAN+rVV10 is typically 20 to 30% too narrow, by our tests."], "structure": {"cell": {"a": 14.216, "b": 4.285, "c": 10.502, "beta": 119.5}, "sites": [["Sr", "2a", 0, 0, 0], ["Sr", "4i", 0.2019, 0, 0.8045], ["Sr", "4i", 0.3969, 0, 0.6034], ["Se", "2c", 0, 0, 0.5], ["S", "4i", 0.2007, 0, 0.2981], ["S", "4i", 0.4008, 0, 0.0996]], "relaxed_in": "r²SCAN+rVV10", "starting_structure": "a calculated one from the Alexandria database"}, "values": {"net_doping_per_cm3": [1e+18, 1e+19, 1e+20, 1e+21], "seebeck_coefficient_microvolt_per_K": {"300 K": [-495, -300, -125, -32], "600 K": [-586, -388, -199, -61], "900 K": [-638, -441, -247, -87]}, "seebeck_coefficient_with_scattering_by_density_of_states_microvolt_per_K": {"300 K": [-451, -257, -92, -20], "600 K": [-540, -343, -158, -39], "900 K": [-592, -394, -203, -57]}, "seebeck_coefficient_by_axis_microvolt_per_K": {"best conducting": {"300 K": [-495, -299, -125, -31], "600 K": [-586, -388, -199, -63], "900 K": [-639, -441, -248, -88]}, "second": {"300 K": [-496, -300, -125, -32], "600 K": [-586, -388, -199, -62], "900 K": [-639, -441, -248, -89]}, "third": {"300 K": [-496, -300, -125, -34], "600 K": [-586, -388, -199, -59], "900 K": [-638, -440, -246, -83]}}, "conductivity_over_relaxation_time_1e18_per_ohm_m_s": {"300 K": [0.068, 0.68, 6.7, 61], "600 K": [0.066, 0.66, 6.6, 61], "900 K": [0.065, 0.65, 6.4, 60]}, "conductivity_over_relaxation_time_by_axis_1e18_per_ohm_m_s": {"best conducting": {"300 K": [0.068, 0.68, 6.7, 62], "600 K": [0.066, 0.66, 6.6, 62], "900 K": [0.065, 0.65, 6.5, 61]}, "second": {"300 K": [0.068, 0.67, 6.7, 62], "600 K": [0.066, 0.66, 6.6, 61], "900 K": [0.065, 0.65, 6.4, 61]}, "third": {"300 K": [0.067, 0.67, 6.6, 61], "600 K": [0.066, 0.66, 6.5, 61], "900 K": [0.065, 0.65, 6.4, 59]}}, "fermi_level_above_the_conduction_band_bottom_eV": {"300 K": [-0.08, -0.02, 0.07, 0.34], "600 K": [-0.22, -0.1, 0.04, 0.33], "900 K": [-0.38, -0.2, -0.01, 0.32]}, "conductivity_mass_in_electron_masses": {"300 K": [0.42, 0.42, 0.42, 0.46], "600 K": [0.43, 0.43, 0.43, 0.46], "900 K": [0.43, 0.43, 0.44, 0.47]}, "seebeck_mass_in_electron_masses": {"300 K": [1.0, 1.0, 1.0, 1.1], "600 K": [1.0, 1.0, 1.0, 1.0], "900 K": [1.0, 1.0, 1.0, 1.0]}, "highest_power_factor_over_relaxation_time_1e10_W_per_m_K2_s": {"300 K": 10, "600 K": 29, "900 K": 51}, "doping_at_that_power_factor_per_cm3": {"300 K": 9e+19, "600 K": 3e+20, "900 K": 4e+20}, "seebeck_coefficient_at_that_power_factor_microvolt_per_K": {"300 K": -130, "600 K": -133, "900 K": -138}, "gap_of_these_bands_eV": 2.72}, "ground_state": {"method": "r²SCAN+rVV10", "program": "dft", "energy_above_hull_meV_per_atom": 5, "magnetic_order": "none"}, "notes_on_the_results": {"notes": ["The bands have a gap of 2.72 eV, against a gap of 2.78 eV without spin–orbit coupling.", "Within 0.3 eV of their bottom, the conduction bands have minima at the zone-boundary point k = (0.5, 0.5, 0) (2 valleys) and at the zone-boundary point k = (1, 0, 0) (one valley). Here k is in the reciprocal axes of the conventional cell. Valleys with a barrier of under 15 meV between them count as one. Where two bands cross, the interpolation can make the crossing look like a valley.", "The sums count the calculated bands' states within 1.2 eV of the band edges, with BoltzTraP2's limit on the Fermi function's argument (fd._FD_XMAX) set to 60. For the second set, our script finds the mean squared velocity at each energy in bins of 0.005 meV, on up to eight randomly shifted k-meshes.", "BoltzTraP2 interpolated the bands from 1,153 k-points that symmetry leaves distinct, and misses further points near the edges by about 1 meV. The crystal's lattice planes lie up to 9.1 Å apart, so each k-point near a band edge was put on a line of 12 across the zone, at right angles to those planes. As a check, the sums were repeated with lines of half as many, and with a Fourier series that is smoother from one line to the next, each time with other random shifts. That changes the given tables of Seebeck coefficients and conductivities by 3% or less, with a coefficient's size taken as at least 86 μV/K and at most 500."]}, "run_times": {"this_property": ["r²SCAN single point, 2 runs (10 atoms): 6 s (36 k-points) and 16 s (144 k-points) on 4 vCPUs (AMD EPYC).", "r²SCAN single point with band energies (10 atoms, 36 k-points, bands at 86 k-points): 8 s on 16 vCPUs (AMD EPYC).", "r²SCAN single point with band energies (10 atoms, 36 k-points, bands at 33 k-points): 13 s on 4 vCPUs (AMD EPYC).", "r²SCAN+SOC single point with band energies, 3 runs (10 atoms, 36 k-points): from 15 s (bands at 43 k-points) to 44 s (bands at 206 k-points) on 16 vCPUs (AMD EPYC), summing to 94 s.", "r²SCAN+SOC single point with band energies, 3 runs (10 atoms, 36 k-points): from 52 s (bands at 239 k-points) to 2.1 min (bands at 240 k-points) on 16 vCPUs (Intel Xeon), summing to 4.7 min.", "BoltzTraP2, band interpolation and Boltzmann transport, 3 runs (10 atoms, 13 bands): from 17 s to 20 s (both of those: 1,153 irreducible k-points) on 4 vCPUs (Intel Xeon), summing to 55 s.", "BoltzTraP2, band interpolation and search for valleys (10 atoms, 13 bands, 440 irreducible k-points): 3 s on 4 vCPUs (AMD EPYC).", "Together these used 1.8 vCPU-hours."]}}